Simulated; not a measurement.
{"formula": "LaFe2B2", "space_group": "I4/mmm", "property": "optical response and colour of a metal", "method": {"name": "r²SCAN", "program": "dft", "known_error": "In our tests on 21 metals, its reflectance near 633 nm missed the measured one by 4 percentage points in the median, but by 19 to 28 in copper, TiN and AuAl₂, and in an earlier test by 38 in VN."}, "notes": ["The spectrum is that of independent particles, without local fields or spin–orbit coupling. The free electrons' damping isn't calculated, but taken as 0.1 eV. The transitions between bands are smeared by 0.1 eV, and their lifetimes, which would smooth peaks and dips, are left out.", "A reflectance is a flat surface's at normal incidence, and the colour is that of its mirror reflection in daylight. They and ε are means over polarisations. The film is free-standing and has that mean ε, and the sunlight is AM1.5G. The sphere is far smaller than the wavelength, and a value for a range is a mean over photon energy. The dip is the lowest clear local minimum from 390 to 750 nm, and its place is only rough.", "These are the figures of the magnetic order that is given, and can change much with that order. The plasma energy and colour can be far off if the moments are false. r²SCAN misplaces the f levels of La, so the transitions from or to them are unreliable.", "The lowest plasmon is taken as the first energy at which ε₁ rises through zero with an ε₂ under 2, or under 5 if that zero is sharp. The strongest peak of energy loss can lie far higher. Over 8 eV ε₁ often grazes zero, so the plasmon can be many eV wide, and another zero could have counted. Its energy hasn't been tested against measurement.", "The remaining notes are on the crystal's structure and ground state.", "r²SCAN puts the magnetic metals Cr, Fe and Co too low in energy beside many of their compounds, so one that has been made can seem unstable, most of all where that element is among its competing phases.", "r²SCAN can give a metal moments that are too large, or that the real one lacks, and can choose the wrong order."], "caution": "The crystal's structure or ground state is in some doubt; see the notes after the results.", "structure": {"cell": {"a": 3.583, "c": 10.656}, "sites": [["La", "2a", 0, 0, 0], ["Fe", "4d", 0, 0.5, 0.25], ["B", "4e", 0, 0, 0.3364]], "relaxed_in": "r²SCAN", "starting_structure": "a calculated one from the Alexandria database"}, "values": {"unscreened_plasma_energy_of_free_electrons_eV": 2.78, "least_unscreened_plasma_energy_over_polarisations_eV": 2.46, "polarisation_of_plasmon_and_onset": "across c", "lowest_plasmon_eV": 13.59, "interband_onset_eV": null, "reflectance_percent": {"450 nm": 47, "550 nm": 45, "633 nm": 43, "650 nm": 44}, "permittivity_at_633_nm": {"ε1": 4.5, "ε2": 14}, "dip_in_reflectance": {"wavelength_nm": 620, "reflectance_percent": 42}, "interband_ε2": {"0.5 eV": 67, "0.75 eV": 40, "1 eV": 21, "1.25 eV": 20, "1.5 eV": 18, "2 eV": 13, "3 eV": 15, "5 eV": 7.1}, "colour_CIELAB": {"L*": 72, "a*": -1, "b*": -2, "C*": 3}, "sunlight_absorbed_by_an_opaque_piece_percent": 49, "daylight_through_a_10_nm_film_percent": 29, "width_of_hyperbolic_range_eV": 0.0, "absorption_of_a_small_sphere_in_water_um2_per_um3": {"400 to 700 nm": 14, "700 to 1350 nm": 7.0}, "mean_interband_ε2_from_800_to_2500_nm": 30}, "ground_state": {"method": "r²SCAN", "program": "dft", "energy_above_hull_meV_per_atom": 70, "magnetic_order": "antiferromagnetic"}, "notes_on_the_results": {"notes": ["The free electrons' plasma energy is 2.78 eV (2.9 across c and 2.5 along c). The plasmon is given for light polarised across c, where the crystal conducts best. That polarisation's ε₁ first rises through zero at 0.46 eV, but with an ε₂ of 62 that is too damped to count as a plasmon. The lowest zero that is sharp, or has little loss, is the plasmon at 13.59 eV.", "For light polarised across c, the ε₂ of the transitions between bands is already over 1 at 0.3 eV, the lowest energy that is looked at, so no onset is given. A clear window, in which it stays under 1 just above the plasmon, is looked for only where the plasmon lies under 5 eV.", "At 633 nm, depending on the polarisation, it reflects 44% across c and 41% along c, a contrast of 2 points by the unrounded values.", "The absorption of a small sphere of it in water has no strong, clear peak between 0.5 and 5 eV, but rises to 66 μm² per μm³ by 5 eV. The sphere's plasmon needs ε₁ near −3.5 and a small ε₂.", "From 3.79 eV to 5.76 eV, ε₁ is negative for one polarisation and positive for another, and that is the widest of several such stretches. But to count as hyperbolic it has to be larger in size than ε₂ in both, and no such range is 0.05 eV wide. Within that stretch it comes nearest at 4.62 eV, where ε is −3.4 + 8.8i across c and 3.2 + 8.1i along c.", "The remaining notes are on the crystal's structure and ground state.", "Learned potentials relaxed some other structures of this formula and put them higher, and DFT didn't calculate them, so one may still be lower."]}, "run_times": {"this_property": ["r²SCAN single point with independent-particle optics (10 atoms, 784 k-points, 196-point k-mesh for the optics, 137 bands, k·p interpolation between the k-points, spin-polarised): 50 s on 16 vCPUs (AMD EPYC)."]}}